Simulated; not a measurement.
{"material": "amorphous SiO₂/largely crystalline HfO₂ with an oxide layer of 75% Sc and 25% Mo", "family": "dipole layers between amorphous silica and largely crystalline hafnia", "design": {"dopant": "Sc", "codopant": "Mo", "share": 25}, "added_cations_1e14_per_cm2": {"Mo": 1.81, "Sc": 5.44}, "method": "Learned potentials made this structure. NEP89 quenched the two films, and PET-MAD relaxed them, and then, with every mass set to 25 u, melted the middle of the stack at 5000 K, held it at 3200 K for 4.5 ps, cooled it to 1400 K in 9 ps and then to 100 K, and relaxed it. r²SCAN at 500 eV (PAW, Γ point, dipole correction) then relaxed it for up to 12 steps, towards 0.12 eV/Å. Atoms tagged 0 stayed where the potentials put them, and those tagged 2 moved as one body. The undoped stacks' and crystalline oxides' values were calculated beforehand in the DFT code, with the same PAW files. A threshold shift is the vacuum step of a blank, which is the same stack with a layer of HfO₂, less this stack's.", "check_against_measurements": "This method missed its check: for six elements, differences between mean shifts were 0.32 V off, where 0.25 was allowed and predicting no change gives 0.44. That supports a large change's direction, and not its size. The other quantities are unchecked. No measured shift was compared for Mo. Measured with Sc alone, in other stacks: −0.05 V for a whole film of its oxide, with fixed charge taken out (Adachi et al., ECS Transactions 11(4), 157, 2007).", "limits": "There is no silicon channel, gate metal or fixed charge, and the layer was put at the interface by hand. The potentials have no explicit long-range electrostatics. PET-MAD's energies favour large dipoles more than r²SCAN's do, so it probably exaggerates differences between layers. The slab's free faces can set its gap. The melt's height is fixed by an assumed volume for each oxide, which the added thickness mostly repeats.", "note": "This is one small glass. Its step scatters from glass to glass by 0.6 to 1.2 V, depending on the layer, so only the mean of many is a prediction. A state's shares are as the DFT code divides it among the atoms, and another division would give other shares.", "zero_of_the_shifts": "The blank only adds HfO₂ to HfO₂, which should shift nothing, yet its vacuum step lies 0.26 ± 0.05 V from that of the stack with no layer, for an unknown cause. So the zero of these shifts is unsure by about that much, and those from the blank were mostly more negative than the measured ones. This layer's mean shift is negative from the blank and positive from the stack with no layer, so the calculation doesn't show which way it moves a threshold.", "threshold_shift_of_all_cells_V": {"mean": -0.052, "standard_error": 0.078, "cells": 125, "mean_from_the_stack_with_no_layer": 0.204}, "left_out_of_the_mean_because": "the gap was under 0.2 eV", "r2SCAN": {"vacuum_step_hafnia_less_silica_eV": -2.354, "slab_gap_eV": 0.034, "highest_filled_state_shares": {"O": 0.96, "Si": 0.04, "Hf": 0.0, "Sc": 0.0, "Mo": 0.0}, "lowest_empty_state_shares": {"O": 0.41, "Si": 0.01, "Hf": 0.02, "Sc": 0.02, "Mo": 0.55}, "threshold_shift_V": 0.513, "largest_force_left_eV_per_angstrom": 0.573, "dopants": {"Mo": {"effective_coordination_number": 3.88, "oxygen_bond_angstrom": 1.77, "share_of_its_oxygens_on_Si": 0.25, "share_of_its_oxygens_on_Hf": 0.12}, "Sc": {"effective_coordination_number": 5.07, "oxygen_bond_angstrom": 2.096, "share_of_its_oxygens_on_Si": 0.2, "share_of_its_oxygens_on_Hf": 0.76}}, "Si_O_Si_bridges": 43, "oxygens_on_one_Si": 10, "O_O_bonds": 0}, "structure_from_the_learned_potentials": {"cell_angstrom": [10.5, 10.5, 29.0], "elements": "O Si O Si O O Si Si O Si O Si O O O O Si O O O O Si Si O O O Si O O O O O Si O O O O Si O O O O Si O O Si Si Si O O O Si O O Si O O O O O O Si Si O O O O O Si Si Si Si O Hf O O Hf O O O Hf Hf O O O Hf O Hf O Hf O O Hf O O O O Hf O O O O O Hf Hf O O Hf Hf O O Hf Hf O Hf O O Hf O O O O O O O O Hf O Hf O Hf O O O O O O Hf O O O Hf Hf Hf O O O O O Sc Mo O O Sc Mo Sc Sc O O O O Sc Sc O O O O", "tags": "00111000011111000101011110011001010101110110101111110011011000000000001111222222211212111121222212111111212122222222212111122221112212121111211111111111111111111111111", "positions_angstrom": [[10.264, 2.8, 5.316], [2.263, 7.018, 6.86], [5.379, 5.743, 12.139], [8.825, 2.762, 11.206], [5.041, 9.222, 11.898], [3.798, 2.827, 8.105], [10.419, 5.594, 7.356], [8.931, 3.667, 5.825], [3.517, 6.931, 5.857], [6.643, 9.208, 12.046], [5.164, 1.785, 10.044], [3.85, 2.694, 9.714], [7.738, 5.38, 12.543], [5.228, 1.281, 12.595], [2.628, 7.058, 8.441], [5.298, 7.05, 7.681], [6.586, 6.3, 8.273], [9.73, 4.095, 11.383], [7.691, 7.498, 8.338], [9.101, 6.499, 10.413], [1.378, 5.684, 6.677], [0.9, 1.524, 14.614], [4.34, 10.396, 12.779], [9.068, 2.312, 9.689], [0.667, 0.332, 10.838], [4.754, 1.205, 6.164], [3.985, 2.627, 6.501], [7.18, 2.771, 11.42], [0.587, 2.907, 15.41], [5.816, 10.239, 8.134], [1.142, 0.468, 5.946], [7.064, 9.513, 13.629], [9.658, 3.0, 8.386], [2.87, 0.028, 12.191], [2.437, 2.69, 5.952], [4.189, 7.117, 14.629], [10.167, 6.987, 8.132], [6.826, 6.163, 11.434], [4.044, 4.182, 10.359], [9.106, 5.565, 18.194], [7.506, 3.908, 5.038], [1.406, 8.366, 10.444], [6.163, 1.501, 11.253], [3.308, 9.922, 7.256], [1.153, 5.757, 10.365], [5.055, 7.336, 6.094], [0.528, 9.591, 9.818], [9.067, 7.568, 9.156], [6.545, 5.777, 9.857], [9.298, 1.64, 12.234], [9.495, 9.029, 9.697], [3.972, 5.375, 11.416], [1.452, 8.335, 6.352], [1.031, 9.946, 8.353], [2.13, 7.012, 9.957], [2.566, 2.094, 10.55], [5.306, 8.948, 5.87], [3.463, 6.765, 10.818], [7.138, 0.134, 11.329], [5.923, 6.235, 5.228], [10.247, 4.506, 8.538], [1.723, 9.815, 6.931], [6.281, 4.722, 5.8], [6.855, 5.044, 7.289], [4.933, 3.802, 5.872], [8.547, 2.899, 7.207], [9.44, 5.187, 6.134], [0.447, 2.175, 7.801], [0.943, 2.064, 6.231], [4.836, 10.209, 6.829], [1.823, 1.133, 11.646], [10.24, 5.6, 11.137], [0.607, 2.652, 19.965], [7.783, 9.458, 18.491], [0.63, 6.44, 23.898], [0.625, 8.882, 23.96], [9.38, 2.494, 23.537], [2.376, 6.489, 21.939], [4.125, 6.439, 23.896], [2.377, 1.242, 21.955], [2.376, 7.735, 23.529], [4.13, 4.03, 18.705], [2.245, 8.185, 18.211], [9.376, 9.214, 22.146], [9.714, 9.111, 13.139], [5.879, 2.494, 23.537], [0.022, 6.278, 12.62], [7.589, 4.086, 18.602], [4.178, 5.316, 20.302], [2.328, 6.783, 19.737], [5.873, 6.493, 21.939], [9.38, 0.198, 18.261], [0.629, 5.076, 22.421], [2.377, 3.96, 22.14], [7.628, 8.882, 23.962], [0.627, 3.638, 23.956], [7.668, 2.621, 20.002], [9.377, 7.738, 23.53], [7.622, 5.305, 20.29], [0.596, 7.888, 20.116], [5.119, 4.359, 14.772], [5.9, 10.41, 18.418], [4.105, 0.114, 20.282], [9.413, 6.773, 19.804], [4.127, 10.328, 22.438], [0.606, 0.145, 20.305], [9.38, 6.49, 21.943], [7.084, 4.732, 14.359], [7.628, 10.33, 22.44], [5.878, 3.964, 22.142], [7.628, 1.196, 23.914], [2.378, 2.491, 23.538], [0.627, 10.328, 22.438], [9.381, 3.96, 22.138], [7.63, 5.076, 22.419], [0.63, 1.194, 23.914], [4.125, 8.88, 23.958], [9.419, 1.51, 19.816], [4.128, 1.194, 23.913], [5.938, 5.454, 18.247], [4.168, 2.614, 20.128], [7.471, 7.857, 19.725], [8.2, 4.552, 16.013], [5.878, 9.218, 22.15], [7.631, 3.639, 23.952], [5.878, 1.246, 21.955], [5.876, 7.736, 23.529], [2.472, 5.13, 15.523], [5.895, 1.427, 19.818], [7.245, 8.557, 16.725], [4.127, 5.076, 22.421], [2.376, 9.214, 22.147], [4.279, 7.827, 19.714], [9.378, 1.24, 21.957], [9.437, 8.106, 18.146], [7.625, 6.441, 23.892], [6.895, 6.592, 15.051], [3.951, 9.436, 18.523], [0.565, 5.378, 20.168], [4.424, 8.916, 16.636], [4.126, 3.637, 23.954], [8.325, 0.765, 13.632], [2.361, 1.511, 19.821], [5.881, 6.61, 19.889], [7.679, 0.11, 20.287], [9.845, 0.852, 14.856], [9.314, 2.94, 18.011], [9.753, 7.196, 15.253], [4.418, 9.889, 14.299], [0.619, 9.354, 18.712], [0.012, 7.715, 13.757], [1.898, 0.457, 15.264], [1.294, 1.825, 13.032], [8.349, 6.772, 16.638], [3.7, 5.437, 14.422], [0.81, 4.076, 18.578], [9.226, 2.748, 15.985], [1.658, 8.125, 14.205], [2.487, 2.905, 18.274], [7.131, 7.779, 11.527], [2.347, 0.166, 18.312], [5.899, 8.418, 15.258], [2.892, 9.306, 15.4], [2.475, 5.372, 18.355], [5.868, 2.9, 18.245], [3.039, 4.992, 12.736], [7.708, 2.459, 14.473]]}, "structure_after_r2SCAN": {"cell_angstrom": [10.5, 10.5, 29.0], "elements": "O Si O Si O O Si Si O Si O Si O O O O Si O O O O Si Si O O O Si O O O O O Si O O O O Si O O O O Si O O Si Si Si O O O Si O O Si O O O O O O Si Si O O O O O Si Si Si Si O Hf O O Hf O O O Hf Hf O O O Hf O Hf O Hf O O Hf O O O O Hf O O O O O Hf Hf O O Hf Hf O O Hf Hf O Hf O O Hf O O O O O O O O Hf O Hf O Hf O O O O O O Hf O O O Hf Hf Hf O O O O O Sc Mo O O Sc Mo Sc Sc O O O O Sc Sc O O O O", "tags": "00111000011111000101011110011001010101110110101111110011011000000000001111222222211212111121222212111111212122222222212111122221112212121111211111111111111111111111111", "positions_angstrom": [[10.264, 2.8, 5.316], [2.263, 7.018, 6.86], [5.438, 5.854, 12.128], [8.894, 2.808, 11.218], [5.18, 9.176, 11.752], [3.798, 2.827, 8.105], [10.419, 5.594, 7.356], [8.931, 3.667, 5.825], [3.517, 6.931, 5.857], [6.78, 9.277, 11.82], [5.254, 1.962, 9.981], [3.887, 2.779, 9.705], [7.777, 5.383, 12.529], [5.299, 1.222, 12.448], [2.628, 7.058, 8.441], [5.298, 7.05, 7.681], [6.586, 6.3, 8.273], [9.806, 4.13, 11.412], [7.691, 7.498, 8.338], [9.114, 6.462, 10.366], [1.378, 5.684, 6.677], [1.05, 1.368, 14.612], [4.407, 10.332, 12.59], [9.084, 2.344, 9.703], [0.698, 0.375, 10.772], [4.754, 1.205, 6.164], [3.985, 2.627, 6.501], [7.262, 2.768, 11.474], [0.841, 2.79, 15.364], [5.816, 10.239, 8.134], [1.142, 0.468, 5.946], [7.2, 9.652, 13.392], [9.658, 3.0, 8.386], [2.977, -0.065, 11.908], [2.437, 2.69, 5.952], [4.203, 7.218, 14.768], [10.167, 6.987, 8.132], [6.901, 6.197, 11.406], [4.055, 4.282, 10.339], [9.548, 6.393, 17.76], [7.506, 3.908, 5.038], [1.372, 8.363, 10.456], [6.246, 1.525, 11.134], [3.308, 9.922, 7.256], [1.2, 5.759, 10.342], [5.055, 7.336, 6.094], [0.518, 9.6, 9.806], [9.066, 7.572, 9.141], [6.563, 5.77, 9.852], [9.438, 1.703, 12.225], [9.489, 9.028, 9.702], [4.031, 5.462, 11.416], [1.452, 8.335, 6.352], [1.031, 9.946, 8.353], [2.151, 7.038, 9.958], [2.625, 2.165, 10.559], [5.306, 8.948, 5.87], [3.476, 6.845, 10.844], [7.208, 0.174, 11.054], [5.923, 6.235, 5.228], [10.247, 4.506, 8.538], [1.723, 9.815, 6.931], [6.281, 4.722, 5.8], [6.855, 5.044, 7.289], [4.933, 3.802, 5.872], [8.547, 2.899, 7.207], [9.44, 5.187, 6.134], [0.447, 2.175, 7.801], [0.943, 2.064, 6.231], [4.836, 10.209, 6.829], [1.914, 1.094, 11.565], [10.286, 5.63, 11.108], [1.168, 3.438, 19.577], [8.235, 10.236, 17.946], [1.132, 7.221, 23.422], [1.126, 9.662, 23.484], [9.881, 3.275, 23.061], [2.877, 7.27, 21.463], [4.627, 7.22, 23.42], [2.878, 2.022, 21.479], [2.877, 8.516, 23.052], [4.647, 4.777, 18.233], [2.681, 8.893, 17.571], [9.878, 9.995, 21.67], [9.871, 9.322, 12.879], [6.38, 3.274, 23.061], [0.051, 6.394, 12.544], [8.109, 4.835, 18.185], [4.71, 6.072, 19.818], [2.82, 7.545, 19.257], [6.375, 7.274, 21.463], [9.656, 1.199, 17.629], [1.13, 5.857, 21.945], [2.878, 4.74, 21.664], [8.129, 9.663, 23.485], [1.129, 4.419, 23.48], [8.151, 3.38, 19.601], [9.878, 8.518, 23.054], [8.097, 6.112, 19.847], [1.159, 8.696, 19.589], [5.2, 4.575, 14.96], [6.352, 11.207, 17.9], [4.656, 0.892, 19.852], [9.917, 7.616, 19.332], [4.628, 11.109, 21.961], [1.027, 0.914, 19.764], [9.881, 7.27, 21.466], [7.169, 4.845, 14.378], [8.13, 11.11, 21.964], [6.38, 4.745, 21.666], [8.13, 1.977, 23.438], [2.879, 3.272, 23.062], [1.128, 11.109, 21.962], [9.882, 4.74, 21.662], [8.132, 5.857, 21.943], [1.132, 1.975, 23.438], [4.627, 9.661, 23.482], [9.926, 2.318, 19.373], [4.63, 1.975, 23.437], [6.525, 6.288, 17.75], [4.672, 3.389, 19.683], [7.92, 8.652, 19.213], [8.436, 4.789, 15.904], [6.38, 9.999, 21.674], [8.132, 4.42, 23.476], [6.379, 2.026, 21.479], [6.378, 8.517, 23.052], [2.328, 5.252, 15.402], [6.401, 2.201, 19.358], [7.621, 9.147, 16.265], [4.628, 5.856, 21.945], [2.878, 9.995, 21.671], [4.702, 8.601, 19.302], [9.879, 2.021, 21.48], [9.93, 9.04, 17.774], [8.127, 7.222, 23.416], [7.051, 6.815, 14.872], [4.498, 10.213, 18.104], [1.067, 6.183, 19.675], [4.925, 9.273, 16.42], [4.628, 4.418, 23.478], [8.424, 0.878, 13.602], [2.878, 2.293, 19.375], [6.37, 7.394, 19.42], [8.183, 0.849, 19.784], [9.955, 0.832, 14.788], [9.923, 3.787, 17.783], [10.018, 7.561, 15.055], [4.44, 9.871, 14.115], [1.142, 10.155, 18.116], [0.22, 7.954, 13.501], [1.895, 0.243, 15.395], [1.486, 1.639, 13.051], [8.467, 7.3, 16.283], [3.713, 5.536, 14.46], [1.329, 4.817, 18.104], [9.495, 2.779, 15.961], [1.893, 8.311, 13.859], [3.013, 3.656, 17.825], [7.282, 7.799, 11.461], [2.901, 0.912, 17.93], [6.07, 8.668, 14.95], [3.074, 9.136, 15.46], [3.022, 6.15, 17.882], [6.375, 3.67, 17.832], [3.15, 5.049, 12.754], [7.888, 2.593, 14.487]]}, "run_times": ["melt and quench of 2 cells with the learned potential PET-MAD, 64 runs (167 atoms): 2,486 to 5,265 s each on 4 vCPUs (AMD EPYC, Intel Xeon).", "r²SCAN relaxation, 127 runs (167 atoms): 100 to 968 s each on 16 vCPUs (AMD EPYC, Intel Xeon).", "HSE06 single point, 4 runs (167 atoms): 435 to 449 s each on 16 vCPUs (AMD EPYC)."]}